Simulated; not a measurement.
{"formula": "ZnCrAsO6", "space_group": "P4_2nm", "property": "electric field gradients and quadrupole couplings", "method": {"name": "r²SCAN+U (U = 1 eV on Cr)", "program": "dft", "known_error": "In our tests on 74 crystals, none a known magnet or with a U, 83 quadrupole couplings lay typically 10% from the measured ones, but small ones can be far off, and in four salts with nearly degenerate d orbitals Fe's Mössbauer splittings were mostly 1.6 to 3 times too large."}, "notes": ["The gradients are for atoms at rest. Vzz is the tensor's principal value of largest size. A coupling is the size of eQVzz/h, for the isotope's tabulated quadrupole moment Q (Stone, IAEA, INDC(NDS)-0833, 2021). A site's number counts its element's sites in the structure's order.", "The gradients are those of the magnetic state, whose order, uneven filling of the orbitals or slight distortion can give a site a gradient or an asymmetry that the structure's symmetry forbids. Where it makes a site's atoms differ, the largest is given. An NQR line leaves out the hyperfine field of that order, which would split it.", "The remaining notes are on the crystal's structure and ground state.", "r²SCAN+U can choose the wrong magnetic order, or give one to a crystal that really has none."], "caution": "Some of these results are doubtful; see the notes after them.", "structure": {"cell": {"a": 4.424, "c": 8.806}, "sites": [["Zn", "2a", 0, 0, 0], ["Cr", "2a", 0, 0, 0.3349], ["As", "2a", 0, 0, 0.6637], ["O", "4c", 0.1837, 0.1837, 0.4984], ["O", "4c", 0.2082, 0.2082, 0.8159], ["O", "4c", 0.2145, 0.2145, 0.1725]], "relaxed_in": "r²SCAN+U (U = 1 eV on Cr)", "starting_structure": "a calculated one from the Alexandria database"}, "values": {"sites": {"Zn": {"Vzz_1e21_V_per_m2": -3.41, "asymmetry": 0.18, "isotope": "67Zn", "quadrupole_coupling_size_MHz": 10.1, "highest_NQR_line_MHz": 3.0}, "Cr": {"Vzz_1e21_V_per_m2": 5.27, "asymmetry": 0.34, "isotope": "53Cr", "quadrupole_coupling_size_MHz": 19.1, "highest_NQR_line_MHz": 9.75}, "As": {"Vzz_1e21_V_per_m2": -7.01, "asymmetry": 0.13, "Vzz_axis": "at right angles to c (towards a neighbouring O)", "isotope": "75As", "quadrupole_coupling_size_MHz": 52.7, "highest_NQR_line_MHz": 26.4}, "O1": {"Vzz_1e21_V_per_m2": 6.95, "asymmetry": 0.97, "isotope": "17O", "quadrupole_coupling_size_MHz": 4.3, "highest_NQR_line_MHz": 1.14}, "O2": {"Vzz_1e21_V_per_m2": 8.46, "asymmetry": 0.82, "isotope": "17O", "quadrupole_coupling_size_MHz": 5.24, "highest_NQR_line_MHz": 1.43}, "O3": {"Vzz_1e21_V_per_m2": 12.1, "asymmetry": 0.74, "isotope": "17O", "quadrupole_coupling_size_MHz": 7.47, "highest_NQR_line_MHz": 2.06}}}, "ground_state": {"method": "r²SCAN+U", "program": "dft", "energy_above_hull_meV_per_atom": 147, "magnetic_order": "ferromagnetic"}, "notes_on_the_results": {"notes": ["Among the atoms of As, Vzz lies along 2 different directions.", "By Löwdin's projections, As's p orbital along the axis of Vzz holds 0.66 electrons, and the two across it 0.65 each on average. These counts move charge from anions to cations, so they compare only between sites with like neighbours, and to about 0.03 electron. In our tests an imbalance of under 0.2 electron followed the gradient poorly.", "Where the asymmetry is near 1, Vzz's sign and axis say little.", "The remaining notes are on the crystal's structure and ground state.", "The electrons with a U may settle in several states, and this is the lowest that a search found in this cell.", "In our tests on oxides of tetravalent or pentavalent Cr, so narrow a gap in r²SCAN with a U was typically a quarter of HSE06's. So it may be several times too narrow, though the only one that we could set against measurement was too wide."]}, "run_times": {"this_property": ["r²SCAN+U single point with electric field gradients (18 atoms, 288 k-points, spin-polarised): 30 s on 16 vCPUs (AMD EPYC).", "r²SCAN+U single point (18 atoms, 288 k-points, spin-polarised): 30 s on 16 vCPUs (AMD EPYC).", "Together these used 16 vCPU-minutes."]}}